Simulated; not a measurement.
{"formula": "CeFe2Ge2", "space_group": "I4/mmm", "property": "magnetic moments under pressure", "method": {"name": "r²SCAN, from cells of slightly less and more volume with the shape and atoms relaxed, at 0 K", "program": "dft", "known_error": "In our tests of r²SCAN on three strongly magnetic metals, the net moment's fall with pressure was within 12% of the measured one in two of them, but three times too small in YFe₂, and in 29 crystals whose d ln m/d ln V was 1 or more, another meta-GGA found no magnetic order in half, and typically differed by a factor of two in the rest."}, "notes": ["The remaining notes are on the crystal's structure and ground state.", "r²SCAN leaves the 4f electron of trivalent Ce at the Fermi level, which can make an insulator a metal. A partly filled 4f shell has several states in r²SCAN, and a calculation can end in one that is up to 0.1 eV per atom above the lowest. r²SCAN puts the magnetic metals Cr, Fe and Co too low in energy beside many of their compounds, so one that has been made can seem unstable, most of all where that element is among its competing phases.", "r²SCAN can give a metal moments that are too large, or that the real one lacks, and can choose the wrong order."], "values": {"log_moment_slope_with_log_volume": 0.57, "hydrostatic_bulk_modulus_GPa": 104}, "structure": {"cell": {"a": 3.998, "c": 11.011}, "sites": [["Ce", "2a", 0, 0, 0], ["Fe", "4d", 0, 0.5, 0.25], ["Ge", "4e", 0, 0, 0.3825]], "relaxed_in": "r²SCAN", "starting_structure": "a calculated one from the Materials Project"}, "ground_state": {"method": "r²SCAN", "program": "dft", "energy_above_hull_meV_per_atom": 2, "magnetic_order": "ferromagnetic"}, "notes_on_the_results": {"notes": ["With 2% less and more volume (steps of 0.02 in ln V), and the shape and atoms relaxed, in the same magnetic order, the pressure changes by +2.17 and −1.98 GPa, which is a bulk modulus of 104 GPa. Each 1% of volume changes a by 0.33% and c by 0.34%.", "The integral of the spin density's size, which is 1.43 μB per atom, changes by −1.14% when squeezed and by +1.13% when stretched, so d ln m/d ln V is 0.57. The net moment changes by −0.052 and +0.053 μB per formula unit."]}, "run_times": {"this_property": ["r²SCAN relaxation in a fixed cell, 5 runs (5 atoms, 972 k-points, spin-polarised): from 35 s (2 steps) to 59 s (3 steps) on 16 vCPUs (AMD EPYC), summing to 4.0 min."]}}